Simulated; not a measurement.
{"formula": "Pd6Te", "space_group": "R-3m", "property": "surface energy and work function", "of": {"face": "(0 0 0 1)", "terminations": ["Te, with Pd at 0.88 Å beneath it as cut", "Pd, with Pd at 1.03 Å, Pd at 1.81 Å, Pd at 2.82 Å and Pd at 3.61 Å beneath it as cut"]}, "method": {"name": "r²SCAN on a slab", "program": "dft", "known_error": "In our r²SCAN tests, work functions were 0.2 eV too low on average and up to 0.7 (37 faces of 16 crystals), and five elements' mean surface energies within 21% of measurement; compounds' are untested."}, "notes": ["The surface stress is rough: in our test on one face of a metal, it went from 0.8 to 1.9 N/m with the mesh and the thickness.", "The cut breaks 40.1 Pd–Te (2.69 to 3.21 Å) and 28.7 Pd–Pd (2.78 to 3.13 Å) bonds per nm², for the two new faces together.", "The slab's two sides differ, so its energy and stress are their means, and any pair of numbers is in the order of the terminations.", "The slab is bare and stoichiometric. A learned potential (PET-OMat) chose its cut and starting positions, from which r²SCAN relaxed it, with its middle held. A reconstruction may have been missed, and no other thickness was tried.", "The values leave out spin–orbit coupling."], "values": {"mean_surface_energy_J_per_m2": 1.08, "work_function_eV": [4.55, 4.87], "mean_tensile_surface_stress_averaged_over_directions_N_per_m": 1.6, "outer_atoms_move_out_from_slab_middle_A": [{"Te": -0.23}, {"Pd": -0.35}]}, "structure": {"cell": {"a": 4.487, "c": 19.151}, "sites": [["Pd", "6c", 0, 0, 0.1403], ["Pd", "6c", 0, 0, 0.2876], ["Pd", "6c", 0, 0, 0.4327], ["Te", "3a", 0, 0, 0]], "relaxed_in": "r²SCAN", "starting_structure": "a calculated one from the Alexandria database", "slab": {"atoms": 14, "thickness_A": 12.8, "surface_cell": {"a": 4.49, "b": 4.49, "gamma": 120.0}}}, "ground_state": {"method": "r²SCAN", "program": "dft", "energy_above_hull_meV_per_atom": 43, "magnetic_order": "none"}, "notes_on_the_results": {"notes": ["Another cut of this face gives 1.0 J/m²."]}, "run_times": {"this_property": ["The learned potential PET-OMat, first guess at the structure, which DFT may not use (7 atoms): 9 s on 4 vCPUs (AMD EPYC).", "The learned potential PET-OMat, screening and relaxations of candidate slabs, 3 runs (at most 112 atoms): from 71 s (1 face) to 2.8 min (16 faces) on 16 vCPUs, summing to 5.3 min.", "r²SCAN relaxation in a fixed cell (14 atoms, 81 k-points, cell with vacuum, 4 steps): 18 s on 4 vCPUs (AMD EPYC 9R45).", "r²SCAN relaxation in a fixed cell (28 atoms, 45 k-points, cell with vacuum, 4 steps): 30 s on 16 vCPUs (AMD EPYC).", "r²SCAN single point, 4 runs: from 32 s (7 atoms, 1,859 k-points) to 2.0 min (28 atoms, 91 k-points, cell with vacuum) on 4 vCPUs (Intel Xeon), summing to 5.0 min.", "r²SCAN single point (14 atoms, 1,001 k-points): 63 s on 16 vCPUs (AMD EPYC).", "r²SCAN relaxation in a fixed cell, 3 runs (cell with vacuum): from 69 s (28 atoms, 54 k-points, 4 steps) to 5.4 min (56 atoms, 30 k-points, 7 steps) on 16 vCPUs (Intel Xeon), summing to 8.8 min.", "r²SCAN single point, 3 runs (cell with vacuum): from 62 s to 3.2 min (both of those: 28 atoms, 104 k-points) on 16 vCPUs, summing to 6.0 min.", "r²SCAN single point, 2 runs: 3.8 min (7 atoms, 1,872 k-points) and 3.8 min (14 atoms, 1,008 k-points) on 4 vCPUs.", "Together these used 6.6 vCPU-hours.", "These runs were for 5 cuts of its faces together."]}}